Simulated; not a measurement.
{"reaction": "YCp2Ph → YCp2 + Ph", "what": "Loss of Ph from bis(cyclopentadienyl)(phenyl)yttrium as a radical, in the gas", "ligands": {"Cp": "cyclopentadienyl", "Ph": "phenyl"}, "about": "Each species is calculated as one uncharged molecule in vacuum, in its lowest form found, whatever its form in a real solid, liquid or vapour. Molecules are chosen to fill series, and some have never been made.", "series": ["Loss of Ph from MCp2Ph as a radical, in the gas", "Loss of X from YCp2X as a radical, in the gas", "Loss of Ph from YPhZ2 as a radical, in the gas"], "method": {"program": "The DFT code, in Gaussian basis sets, with all electrons and scalar relativity (X2C).", "structures": "Shapes, conformers and spins were searched with the learned potential OrbMol-v2. The lowest few of each spin were then relaxed in PBE0-D3(BJ), which also gave the harmonic vibrations. That used x2c-TZVPPall on C and H, and the energies' basis on other atoms.", "energies": "Single points on those structures, each with a search for lower electronic states, in x2c-TZVPPall (quadruple zeta from K on) with added diffuse functions, and with no counterpoise correction. Open shells are unrestricted, and so is a singlet where that lowers it. Each species has the spin that is lowest in ωB97M-V, which is the main method. ωB97M(2) is a double hybrid. Its second-order term can fail badly for a partly filled d shell, above all in the first row.", "CCSD(T)": "On restricted Hartree–Fock orbitals, in x2c-TZVPPall, plus MP2's change on going to x2c-QZVPPall with added diffuse functions. Hf to Hg instead have cc-pwCVTZ-PP and cc-pwCVQZ-PP, with core potentials. The valence is correlated, with any shells just under it, and the rest is frozen. It isn't extrapolated to a complete basis.", "thermal_terms": "An ideal gas at 1 bar, of rigid rotors with PBE0-D3(BJ)'s unscaled harmonic vibrations. The entropy of modes under about 100 cm⁻¹ is damped by Grimme's formula. Only one conformer counts, so entropies and free energies of floppy molecules are rough. All the methods share these terms, and the spin–orbit shift.", "charges_and_bond_orders": "Intrinsic charges and spin populations come from the DFT code's own form of intrinsic atomic orbitals, and bond orders are Wiberg–Mayer indices in similar orbitals.", "spin_orbit_coupling": "Its shift is that of self-consistent two-component PBE0, in a triple-zeta basis with spin–orbit core potentials on heavy atoms. A light degenerate radical has its first-order lowering instead, and a free F, Cl or Br atom has its hydride's shift plus that lowering (an atom's from the DFT code's built-in PBE atom)."}, "check_against_measurements": "This reaction counts as unchecked, as the check had too few cases like it. On 30 measured transition metals' bond enthalpies (nearly all to F, Cl or methyl, and none of them to Zr or Hf), ωB97M-V is off by a mean of 18 kJ/mol (4.8%), and passes the marks that were set beforehand.", "check_of_the_search": "Of 139 random reactions that were searched again, with 2.5 times the effort and other random starts, 0 of 263 species and 2 of 32 saddles came out over 4 kJ/mol lower. The largest fall in a barrier was 41 kJ/mol (13%). The reaction enthalpies moved by a mean of 0.1 kJ/mol (0.04%). That leaves out 1 whose repeat hadn't ended.", "doubts": ["Some of these results are doubtful; see the notes after them."], "products_less_reactants": {"enthalpy_at_298_K_kJ_per_mol": {"ωB97M-V": 353.9, "PBE0-D3(BJ)": 330.5, "r²SCAN-D4": 321.7, "ωB97M(2)": 346.1, "CCSD(T)": 349.6}, "agreement": "The 5 values agree on its sign. They span 32 kJ/mol, or 9% of ωB97M-V's.", "its_parts_kJ_per_mol": {"ωB97M-V electronic energy": 359.0, "spin–orbit shift": 0.0, "PBE0-D3(BJ) zero-point energy": -3.8, "heating to 298 K": -1.4}, "PBE0-D3(BJ)_entropy_at_298_K_J_per_mol_K": 175, "ωB97M-V_Gibbs_energy_at_1_bar_kJ_per_mol": {"298 K": 302, "500 K": 263, "700 K": 226}, "D3(BJ)_dispersion's_part_of_PBE0's_value_kJ_per_mol": 19.9}, "the_broken_bond_in_PBE0-D3(BJ)": {"ligand": "Ph", "distances_Å": {"Y–C": 2.326}, "bond_order": 0.68, "relaxed_force_constant_N_per_m": 157, "ligand's_intrinsic_charge_e": -0.42, "ligand's_Bader_charge_e": -0.68, "electronic_energy_to_part_the_unrelaxed_fragments_kJ_per_mol": 359, "their_relaxation_afterwards_kJ_per_mol": {"the rest": -1, "the ligand": -23}}, "ceilings_on_the_rate": {"method": "A rough ceiling, as no path was searched: the equilibrium constant, times the rate at which the two products would rejoin if every collision of hard spheres 5 Å across did so, and at most kT/h. A barrier to rejoining, a change of spin or the need to line up makes the real rate lower, perhaps by powers of ten. It's the forward rate alone, in the high-pressure limit, so a small molecule at a reactor's pressure can be far slower, and a surface far faster. The rates aren't checked against measurements, and an error of 10 kJ/mol changes one 8-fold at 300 °C. The methods share their entropies, whose error can be tenfold too, and isn't in the spread.", "200 °C": {"log10_of_the_rate_per_s": {"ωB97M-V": -19.9, "PBE0-D3(BJ)": -17.4, "r²SCAN-D4": -16.4, "ωB97M(2)": -19.1, "CCSD(T)": -19.5}, "spread_across_methods_in_powers_of_ten": 3.5, "in_ωB97M-V": {"set_by": "the products' parting", "ΔH_kJ_per_mol": 351, "log10_of_the_prefactor_of_exp(−ΔH/RT)_per_s": 18.9}}, "300 °C": {"log10_of_the_rate_per_s": {"ωB97M-V": -13.1, "PBE0-D3(BJ)": -11.0, "r²SCAN-D4": -10.2, "ωB97M(2)": -12.4, "CCSD(T)": -12.7}, "spread_across_methods_in_powers_of_ten": 2.9, "in_ωB97M-V": {"set_by": "the products' parting", "ΔH_kJ_per_mol": 350, "log10_of_the_prefactor_of_exp(−ΔH/RT)_per_s": 18.8}}, "400 °C": {"log10_of_the_rate_per_s": {"ωB97M-V": -8.3, "PBE0-D3(BJ)": -6.5, "r²SCAN-D4": -5.8, "ωB97M(2)": -7.7, "CCSD(T)": -7.9}, "spread_across_methods_in_powers_of_ten": 2.5, "in_ωB97M-V": {"set_by": "the products' parting", "ΔH_kJ_per_mol": 349, "log10_of_the_prefactor_of_exp(−ΔH/RT)_per_s": 18.8}}}, "species": [{"species": "YCp2Ph", "name": "bis(cyclopentadienyl)(phenyl)yttrium", "formula": "C16H15Y", "spin": "singlet", "starts_relaxed": {"by the learned potential": 40, "by DFT, until clearly higher": 2}, "in_PBE0-D3(BJ)": {"bonds_to_the_centre": [{"ligand": "Cp", "count": 2, "binds": "by 5 of its 5 possible donor atoms", "distances_Å": {"Y–C": [2.612, 2.625, 2.626, 2.63, 2.634]}, "sum_of_those_bonds'_orders": 1.04, "ligand's_intrinsic_charge_e": -0.39}, {"ligand": "Ph", "count": 1, "distances_Å": {"Y–C": 2.326}, "bond_order": 0.68, "relaxed_force_constant_N_per_m": 157, "ligand's_intrinsic_charge_e": -0.42}], "angles_degrees": {"C–Y–Cp": [112], "Cp–Y–Cp": [135]}, "centre's_charge_e": {"intrinsic": 1.21, "Bader": 1.95}, "dipole_moment_D": 1.18, "highest_filled_level_eV": -6.38, "orbital_gap_eV": 5.11, "zero_point_energy_kJ_per_mol": 673.4, "entropy_at_298_K_J_per_mol_K": 538, "strongest_harmonic_infrared_bands_[cm⁻¹,km/mol]": [[703, 67], [794, 339], [800, 88], [1038, 76], [2884, 95]], "atoms_Å": "Y 0.000 0.000 0.000; C -1.071 2.190 -0.988; C -1.271 2.262 0.406; C -0.009 2.405 1.019; C 0.971 2.439 0.001; C 0.316 2.305 -1.235; H -1.846 2.099 -1.736; H -2.223 2.217 0.913; H 0.171 2.507 2.080; H 2.036 2.541 0.143; H 0.794 2.287 -2.204; C -0.341 -2.493 0.772; C -1.405 -2.213 -0.111; C -2.244 -1.254 0.501; C -1.698 -0.943 1.763; C -0.521 -1.705 1.926; H 0.474 -3.175 0.589; H -1.562 -2.672 -1.077; H -3.156 -0.849 0.087; H -2.114 -0.254 2.482; H 0.126 -1.697 2.792; C 1.662 -0.971 -1.927; C 2.462 -1.458 -2.956; C 3.796 -1.714 -2.687; C 4.296 -1.481 -1.411; C 3.470 -0.994 -0.407; C 2.118 -0.723 -0.634; H 0.603 -0.790 -2.207; H 2.055 -1.635 -3.945; H 4.444 -2.094 -3.467; H 5.341 -1.682 -1.202; H 3.897 -0.825 0.577"}}, {"species": "YCp2", "name": "bis(cyclopentadienyl)yttrium", "formula": "C10H10Y", "spin": "doublet", "⟨S²⟩_in_ωB97M-V": 0.751, "starts_relaxed": {"by the learned potential": 32, "by DFT, until clearly higher": 3}, "in_PBE0-D3(BJ)": {"bonds_to_the_centre": [{"ligand": "Cp", "count": 2, "binds": "by 5 of its 5 possible donor atoms", "distances_Å": {"Y–C": [2.611, 2.612, 2.614, 2.622, 2.627]}, "sum_of_those_bonds'_orders": 1.11, "ligand's_intrinsic_charge_e": -0.4}], "angles_degrees": {"Cp–Y–Cp": [136]}, "centre's_charge_e": {"intrinsic": 0.79, "Bader": 1.38}, "centre's_intrinsic_spin_population": 0.97, "dipole_moment_D": 0.14, "highest_filled_level_eV": -3.43, "orbital_gap_eV": 1.95, "zero_point_energy_kJ_per_mol": 439.0, "entropy_at_298_K_J_per_mol_K": 425, "strongest_harmonic_infrared_bands_[cm⁻¹,km/mol]": [[788, 168], [795, 180], [851, 52], [1038, 49], [3229, 101]], "atoms_Å": "Y 0.000 0.000 0.000; C 0.299 0.209 -2.585; C 0.656 -1.117 -2.268; C 1.850 -1.074 -1.516; C 2.226 0.276 -1.367; C 1.263 1.071 -2.023; H -0.562 0.514 -3.163; H 0.127 -2.008 -2.573; H 2.388 -1.929 -1.133; H 3.102 0.641 -0.851; H 1.276 2.148 -2.100; C -2.515 0.608 -0.362; C -2.476 -0.087 0.864; C -1.775 0.711 1.792; C -1.385 1.902 1.142; C -1.846 1.837 -0.189; H -2.990 0.266 -1.269; H -2.919 -1.052 1.060; H -1.582 0.462 2.825; H -0.852 2.728 1.589; H -1.716 2.599 -0.943"}}, {"species": "Ph", "name": "phenyl radical", "formula": "C6H5", "smiles": "[c]1ccccc1", "spin": "doublet", "⟨S²⟩_in_ωB97M-V": 0.759}], "notes_on_the_results": {"doubts": ["The DFT code warned of YCp2 in CCSD(T) (large singles), so that method's value is less sure."]}, "run_times": ["search over shapes, conformers and spins, with the learned potential OrbMol-v2, 3 runs (11 to 32 atoms): 17 to 307 s each on 4 vCPUs (AMD EPYC).", "PBE0-D3(BJ) relaxations and vibrations, in the DFT code (32 atoms): 552 s on 16 vCPUs (AMD EPYC).", "single points in four functionals, with PBE0's charges and bond orders, in the DFT code (32 atoms): 390 s on 16 vCPUs (AMD EPYC).", "PBE0-D3(BJ) relaxations and vibrations, in the DFT code (21 atoms): 814 s on 8 vCPUs (AMD EPYC).", "single points in four functionals, with PBE0's charges and bond orders, in the DFT code (21 atoms): 491 s on 8 vCPUs (AMD EPYC).", "PBE0-D3(BJ) relaxations and vibrations, in the DFT code (11 atoms): 28 s on 4 vCPUs (AMD EPYC).", "single points in four functionals, with PBE0's charges and bond orders, in the DFT code (11 atoms): 41 s on 4 vCPUs (AMD EPYC).", "PBE0 single points without and with spin–orbit coupling, in the DFT code (32 atoms): 49 s on 16 vCPUs (AMD EPYC).", "CCSD(T) in a triple-zeta basis, and MP2 in a quadruple-zeta one, in the DFT code, 2 runs (21 to 32 atoms): 142 to 146 s each on one H200.", "PBE0 single points without and with spin–orbit coupling, in the DFT code (21 atoms): 301 s on 8 vCPUs (AMD EPYC).", "PBE0 single points without and with spin–orbit coupling, in the DFT code (11 atoms): 17 s on 4 vCPUs (AMD EPYC).", "CCSD(T) in a triple-zeta basis, and MP2 in a quadruple-zeta one, in the DFT code (11 atoms): 76 s on 16 vCPUs (AMD EPYC).", "PBE0-D3(BJ) single points of the two unrelaxed fragments, in the DFT code (21 atoms): 39 s on 8 vCPUs (AMD EPYC)."]}